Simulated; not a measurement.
{"formula": "K2SnBr6", "space_group": "Fm-3m", "property": "relaxed structure and formation energy", "method": {"name": "r²SCAN+rVV10", "program": "dft"}, "notes": ["A learned potential took the relaxation's first steps, and DFT finished it. No distortion of lower symmetry was looked for, except any that an order of spins or orbitals brings, so the crystal may be unstable against one.", "The values with spin–orbit coupling rest on a further run, with no atom moved. All the others leave it out.", "The hull is built from a list of measured and predicted phases of these elements, in the same method. Most of those were relaxed by a learned potential and then loosely by DFT, which in a few left the potential's cell as it was.", "The formation energy is relative to bcc K, grey Sn and solid Br₂.", "A real form can lie above another if it is made at high pressure or temperature. DFT can also misrank two forms, as r²SCAN puts rutile above anatase, and hcp Co above bcc.", "The gap of a halide in r²SCAN+rVV10 is typically 25 to 35% too narrow, by our tests."], "structure": {"cell": {"a": 10.495}, "sites": [["K", "8c", 0.25, 0.25, 0.25], ["Sn", "4a", 0, 0, 0], ["Br", "24e", 0.2484, 0, 0]], "relaxed_in": "r²SCAN+rVV10", "before_relaxation": {"source": "a calculated one from the Materials Project", "space_group": "Fm-3m", "cell": {"a": 10.647}, "sites": [["K", "8c", 0.25, 0.25, 0.25], ["Sn", "4a", 0, 0, 0], ["Br", "24e", 0.2455, 0, 0]]}}, "values": {"formation_energy_eV_per_atom": -1.347, "energy_above_hull_meV_per_atom": 16, "cohesive_energy_eV_per_atom": 2.92, "band_gap_eV": 1.49, "gap_is_direct": true, "least_direct_gap_eV": 1.49, "density_g_per_cm3": 3.89, "volume_Å3_per_atom": 32.11, "magnetic_order": "none", "formation_energy_with_spin_orbit_eV_per_atom": -1.343, "band_gap_with_spin_orbit_eV": 1.4, "least_direct_gap_with_spin_orbit_eV": 1.4, "dimensions_of_bonding": 3, "is_polar": false, "nearest_neighbours_Å": {"Sn–Br": 2.61, "K–Br": 3.71}, "neighbours": {"K": "12 Br at 3.71 Å [KBr₁₂ cuboctahedron]", "Sn": "6 Br at 2.61 Å [SnBr₆ octahedron]", "Br": "1 Sn at 2.61 Å and 4 K at 3.71 Å"}, "lowest_mixture_of_other_formulas": [{"formula": "SnBr4", "space_group": "P2_1/c", "share_of_atoms": 0.556, "formation_energy_eV_per_atom": -0.744, "structure_is_from": "the Materials Project"}, {"formula": "KBr", "space_group": "Fm-3m", "share_of_atoms": 0.444, "formation_energy_eV_per_atom": -1.979, "structure_is_from": "the Materials Project"}], "energy_above_that_mixture_meV_per_atom": -54}, "measured": ["Measured on K2SnBr6 (phase not stated): density 3.783 g/cm³.", "Measured on K2SnBr6 (phase not stated): density 3.78 g/cm³.", "Measured on K2SnBr6 (phase not stated): formation enthalpy -1218 kJ/mol, or -1.4026 eV/atom (298 K).", "Measured on K2SnBr6 (phase not stated): formation enthalpy -1218 kJ/mol (298 K)."], "notes_on_the_results": {"notes": ["The crystal lies 16 meV per atom above another structure of this formula, one from the Materials Project in space group P2_1/c. That structure has a formation energy of −1.362 eV per atom and 32.3 Å³ per atom, and is listed with 18 atoms in its primitive cell. On its own mesh of k-points, that structure's gap is 2.1 eV in r²SCAN+rVV10. The Materials Project or the COD lists a sample in that space group.", "The relaxed crystal is itself among the listed phases, one from the Materials Project, and the Materials Project or the COD lists a sample in its space group.", "No moments survive from a start with parallel spins.", "The band gap is direct, at Γ."], "on_the_method": {"known_error": "On compounds with a large volume per atom in our tests, it missed measured formation enthalpies by 0.06 eV per atom and volumes by 1.7% on average. Its competing phases and elements may have used any of our builds. Put on one zero, their energies agreed within 0.13 meV per atom in nine of ten, but about one magnetic run in fifty ended in another state."}}, "run_times": {"relaxation_and_ground_state": ["r²SCAN+rVV10 single point, 2 runs (9 atoms, 3×3×3 k-mesh): 6 s (spin-polarised) and 6 s on 4 vCPUs (AMD EPYC).", "r²SCAN+rVV10 relaxation, 2 runs (9 atoms): 7 s (5×5×5 k-mesh, 2 steps) and 10 s (3×3×3 k-mesh, 5 steps) on 4 vCPUs (AMD EPYC).", "r²SCAN+rVV10 single point with band energies, 2 runs (9 atoms, 3×3×3 k-mesh): 6 s (bands at 2 k-points) and 9 s (bands at 20 k-points) on 4 vCPUs (AMD EPYC).", "r²SCAN+rVV10+SOC single point with band energies (9 atoms, 3×3×3 k-mesh, bands at 6 k-points): 10 s on 4 vCPUs (AMD EPYC).", "Together these used 3.6 vCPU-minutes."]}}